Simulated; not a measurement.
{"formula": "Nb3MoO8", "space_group": "Cm", "property": "surface energy and work function", "of": {"face": "(1 0 0)", "terminations": ["O, with Nb at 0.46 Å beneath it as cut", "O, with NbO at 0.56 Å beneath it as cut"]}, "method": {"name": "r²SCAN on a slab", "program": "dft", "known_error": "In our r²SCAN tests on four faces of Fe and Ni, work functions were 0.25 to 1.0 eV too low, and Fe's mean surface energy matched measurement; other magnets' are untested."}, "notes": ["Those differ slightly, which adds to the error of any difference between the runs, and can by itself fail a check.", "The slab was started in the crystal's magnetic order, and no other was tried at the face.", "The surface stress is rough: in our test on one face of a metal, it went from 0.8 to 1.9 N/m with the mesh and the thickness.", "The moments are sizes, for each element's outermost atoms, however deep those lie. Each is within a sphere whose radius is about 0.4 of its atom's shortest bond, so a change in that bond at the face changes the value by that alone.", "The cut breaks 7.3 Nb–O (1.92 to 2.00 Å) bonds per nm², for the two new faces together.", "The slab's two sides differ, so its energy and stress are their means, and any pair of numbers is in the order of the terminations.", "The slab's atoms weren't shaken in DFT, so any distortion that orders the orbitals at the face may have been missed. In our tests with a U on six faces whose ions have a choice of orbitals, shaking lowered two surface energies, by 12 and 23%.", "The slab is bare and stoichiometric. A learned potential (PET-OMat) chose its cut and starting positions, from which r²SCAN relaxed it, with its middle held. A reconstruction may have been missed, and no other thickness was tried.", "The remaining notes are on the crystal's structure and ground state.", "Without a U, r²SCAN can turn an insulating oxide or halide with moments into a metal.", "r²SCAN can give a metal moments that are too large, or that the real one lacks, and can choose the wrong order."], "caution": "Some of these results are doubtful; see the notes after them.", "structure": {"cell": {"a": 12.126, "b": 4.079, "c": 6.703, "beta": 106.04}, "sites": [["Nb", "2a", 0, 0, 0], ["Nb", "2a", 0.1109, 0, 0.5876], ["Nb", "2a", 0.3217, 0, 0.0085], ["Mo", "2a", 0.4299, 0, 0.5947], ["O", "2a", 0.0657, 0, 0.2823], ["O", "2a", 0.1503, 0, 0.9195], ["O", "2a", 0.2759, 0, 0.6683], ["O", "2a", 0.3654, 0, 0.2918], ["O", "2a", 0.4871, 0, 0.9464], ["O", "2a", 0.6031, 0, 0.5834], ["O", "2a", 0.8267, 0, 0.9848], ["O", "2a", 0.95, 0, 0.6537]], "relaxed_in": "r²SCAN", "starting_structure": "a calculated one from the Alexandria database", "slab": {"atoms": 24, "thickness_A": 11.7, "surface_cell": {"a": 4.08, "b": 6.7, "gamma": 90.0}}}, "values": {"mean_surface_energy_J_per_m2": 0.96, "work_function_eV": [3.83, 3.96], "mean_tensile_surface_stress_averaged_over_directions_N_per_m": 0.4, "outer_atoms_move_out_from_slab_middle_A": [{"O": -0.12}, {"O": -0.17}], "moment_within_spheres_of_topmost_atoms_μB": [{"Mo": 1.04}, {"Mo": 1.02}], "their_moment_within_spheres_in_the_crystal_μB": [{"Mo": 1.25}, {"Mo": 1.25}]}, "ground_state": {"method": "r²SCAN", "program": "dft", "energy_above_hull_meV_per_atom": 131, "magnetic_order": "ferromagnetic"}, "notes_on_the_results": {"notes": ["In r²SCAN+U (U = 2.7 eV on Mo) the crystal has a gap of 0.38 eV. Here it's relaxed and cut without the U, which our slabs keep only for closed shells, or for magnets with a clear gap. The slab's d or f electrons may still have settled in other orbitals than the crystal's, which isn't checked directly.", "Another cut of this face gives 1.04 J/m², as the mean of its two sides."]}, "run_times": {"this_property": ["The learned potential PET-OMat, first guess at the structure, which DFT may not use (12 atoms): 8 s on 4 vCPUs (Intel Xeon).", "The learned potential PET-OMat, screening and relaxations of candidate slabs, 3 runs (at most 96 atoms): from 52 s (1 face) to 6.9 min (15 faces) on 16 vCPUs (AMD EPYC), summing to 9.3 min.", "r²SCAN relaxation in a fixed cell, 4 runs (spin-polarised, cell with vacuum): from 75 s (24 atoms, 54 k-points, 11 steps) to 4.0 min (48 atoms, 30 k-points, 11 steps) on 16 vCPUs (AMD EPYC), summing to 8.4 min.", "r²SCAN single point, 7 runs (spin-polarised): from 67 s (12 atoms, 2,156 k-points) to 2.4 min (24 atoms, 756 k-points) on 16 vCPUs (AMD EPYC), summing to 12 min.", "r²SCAN relaxation in a fixed cell (72 atoms, 18 k-points, spin-polarised, cell with vacuum, 19 steps): 92 min on 16 vCPUs (AMD EPYC).", "r²SCAN single point (72 atoms, 45 k-points, spin-polarised, cell with vacuum): 42 min on 16 vCPUs (AMD EPYC).", "r²SCAN single point with band energies (72 atoms, 45 k-points, bands at 17 k-points, spin-polarised, cell with vacuum): 52 min on 16 vCPUs (AMD EPYC).", "Together these used 57 vCPU-hours.", "These runs were for 4 cuts of its faces together."]}}